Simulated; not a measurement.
{"title": "First ligand exchange, on amorphous SiO₂ with 4.1 OH per nm²: SiH₃(NSi₂H₆) binds at O–H and loses H as H₂", "sort": "first ligand exchange", "process": "Steps of this sort occur in a precursor's half-cycle of atomic layer deposition. These molecules and this surface are one of many combinations that were calculated for comparison, and need not be a working process.", "equation": "O–H* + SiH₃(NSi₂H₆) → O–SiH₂(NSi₂H₆)* + H₂", "notation": "A star marks what is bound to the surface. NSi₂H₆ is disilylamido.", "surface": "amorphous SiO₂ with 4.1 OH per nm²", "molecules": ["SiH₃(NSi₂H₆), trisilylamine (TSA)", "H₂, hydrogen"], "series": [{"series": "on several surfaces: SiH₃(NSi₂H₆) binds at X–H and loses H as H₂", "what_changes": "the surface", "here": "amorphous SiO₂ with 4.1 OH per nm²"}, {"series": "on amorphous SiO₂ with 4.1 OH per nm²: a precursor of Si binds at O–H and loses H as H₂", "what_changes": "the rest of the precursor", "here": "SiH₃(NSi₂H₆)"}, {"series": "on amorphous SiO₂ with 4.1 OH per nm²: SiH₃(NSi₂H₆) binds at O–H and loses L as HL", "what_changes": "which ligand L reacts", "here": "H"}], "method": {"slab": "The slab was cut from a glass that the learned potential PET-MAD-S 1.6 quenched from the melt, and that r²SCAN+rVV10 relaxed to zero stress. Its lower part is held, and the cut bonds there are capped with H or OH. That potential chose which silanols to condense, and annealed the top, and r²SCAN+rVV10 then chose among several forms. This is one patch of 1.5 nm² of one glass, whose sites differ from each other and from other patches'. It has strained small rings, and hollows about 5 Å deep. For this record DFT relaxed all but the 34 held atoms of the slab's 101 (Si₂₉H₁₂O₆₀), in a periodic cell of 12.05 by 12.04 Å at 91° (1.45 nm²) that is 27.5 Å high.", "dft": "Plane-wave PAW DFT in our DFT code, with a cutoff of 540 eV (around which the plane waves fade out), the Γ point alone, Gaussian smearing of 0.01 eV and a dipole correction. Each gas is one molecule in a box, at the same cutoff. Structures were converged on r²SCAN+rVV10's own forces, to 0.03 eV/Å unless a doubt says otherwise, by our optimiser, in which a learned potential only chooses the next point. Each energy is then a single point with a search for lower electronic states, magnetic ones included. The values in HSE06-D3(BJ), rev-vdW-DF2, RPBE and ωB97M-V are such single points on r²SCAN+rVV10's structures, and not those methods' own minima or saddles. RPBE has no dispersion term, so can put a state that dispersion binds, as it does a large adsorbed molecule, far too high.", "search": "Paths were searched with the potential PET-MAD (PET-MAD-S 1.6, learned from r²SCAN without spin), with D3(BJ) added. From 14 choices of reacting atoms it relaxed 276 poses with the bonds half made, tried to climb from 34 of them to saddles, and drove the bonds from 20 other starts, and found 54 paths, repeats included. The choices were of these sorts: at an OH bonded to one Si, with that group's own hydrogen; at an OH bonded to one Si, whose proton is passed on by an OH bonded to one Si. A second learned potential made 192 further searches for saddles and relaxed 200 poses of the adsorbed gas. The path that is given began as the second potential's proposal. 9 of the lowest paths were then tried in DFT. The record gives one that runs downhill from the gas if there is one, and otherwise the lowest, preferring those without side reactions. Each saddle has a negative curvature in DFT, and was followed down on both sides. A lower path, or another reaction altogether, may exist. Any barrier between the gas and the path's start wasn't searched for in DFT.", "clusters": "A value “on a cluster” is the slab's in ωB97M-V, plus the named method's less ωB97M-V's on H17NO2Si5, which is cut from each structure around the reacting atoms, with H on its 6 cut bonds. A gas is its own cluster. Those runs are our DFT code's, all-electron and scalar-relativistic, with the functionals in x2c-TZVPPall with added diffuse functions, and with no counterpoise correction. CCSD(T) is on restricted Hartree–Fock orbitals, with a frozen core and frozen natural orbitals, in x2c-TZVPPall, and MP2 adds the step to x2c-QZVPPall with diffuse functions, without extrapolating. Whatever the cluster leaves out, such as most of a molecule's binding by dispersion, stays the hybrid's. As a test of the cut, the change from r²SCAN+rVV10 to ωB97M-V in the barrier differs by 0.08 eV between cluster and slab, or 5% of that value.", "zero_point_terms": "They are harmonic, from the vibrations of 19 atoms at and around the reacting bonds, with all the others held. Each is for r²SCAN+rVV10's own states, and needn't suit a method whose value is between others.", "warnings": "The optimiser's points go through the program's interface for dynamics, which can warn of a trajectory's energy whenever the search jumps to an unrelated structure. A real change of electronic state at a given structure shows against its single point, and is then listed as a doubt."}, "known_errors": ["This sort of step missed our check against measurements. Against 4 measured apparent activation energies, of silanes with silica's OH and of water with Al–CH₃, with zero-point terms added, r²SCAN+rVV10 was off by 0.27 eV on average (31% of their mean size), and too low in 2. On the same structures the error was 0.26 eV (30%) in HSE06-D3(BJ), 0.28 eV (33%) in rev-vdW-DF2, 0.48 eV (56%) in RPBE. Of 5 differences over 0.3 eV between those cases, r²SCAN+rVV10 had the right sign in 3, and was off by 0.45 eV (55%) on average. One reference was measured in supercritical CO₂, and one is our slope through two measured rates. No barrier of a metal precursor, or on a nitride, was checked. As a rough test of energies, one molecule's ligand exchanges in r²SCAN+rVV10 released this share of a whole cycle's measured heat, which includes the film's condensation: 72% for Al₂O₃.", "In 97 random steps of this kind, searched with one potential, a second search with twice the tries found a path more than 0.1 eV lower, or one with no barrier, in 16, where barriers averaged 0.9 eV. Three slower ones hadn't ended, and neither search can find a mechanism that wasn't among its routes.", "On our structures, mostly of non-metals, VASP's single points repeated 133 of r²SCAN+rVV10's barriers to 0.008 eV on average (1% of their mean size), and 159 reaction energies to 0.012 eV (1%). A finer k-mesh moved such values by under 0.01 eV on average (under 1%), and by 0.17 eV at most.", "Energies are electronic ones, extrapolated to no smearing, with no zero-point, thermal or entropy terms and no spin–orbit coupling. They hold for this slab and coverage, and the slab's size wasn't varied for this case."], "reacting_bonds": {"site_and_mechanism": "at an OH bonded to one Si, whose proton is passed on by an OH bonded to one Si", "bonds_to_form": ["H97–H103", "Si102–O98", "H99–O96"], "bonds_to_break": ["O96–H97", "Si102–H103", "O98–H99"]}, "outcome": "One saddle was found on the path.", "values": [{"quantity": "barrier", "definition": "The energy of the saddle less that of the adsorbed complex. The path itself starts 0.34 eV above the latter, and no barrier between those two was calculated.", "eV": {"r²SCAN+rVV10": 1.39, "CCSD(T) on a cluster": 1.78, "HSE06-D3(BJ)": 1.61, "rev-vdW-DF2": 1.45, "RPBE": 1.03, "ωB97M-V": 1.74}, "agreement": "The slab's 4 methods with dispersion span 0.35 eV, or 25% of r²SCAN+rVV10's value.", "zero_point_term_to_add_eV": {"r²SCAN+rVV10": -0.14}}, {"quantity": "saddle's energy from the gas", "definition": "The energy of the saddle less that of the reactants apart. It's negative where the saddle lies below the gas's level.", "eV": {"r²SCAN+rVV10": 0.7, "CCSD(T) on a cluster": 1.01, "HSE06-D3(BJ)": 0.69, "rev-vdW-DF2": 0.78, "RPBE": 1.6, "ωB97M-V": 0.96}, "agreement": "The slab's 4 methods with dispersion agree on the sign, and span 0.27 eV, or 39% of r²SCAN+rVV10's value. RPBE, without dispersion, has the same sign as r²SCAN+rVV10.", "zero_point_term_to_add_eV": {"r²SCAN+rVV10": -0.09}}, {"quantity": "reverse barrier", "definition": "The energy of the saddle less that of the path's end.", "eV": {"r²SCAN+rVV10": 2.11, "CCSD(T) on a cluster": 2.47, "HSE06-D3(BJ)": 2.11, "rev-vdW-DF2": 2.13, "RPBE": 2.27, "ωB97M-V": 2.39}, "agreement": "The slab's 4 methods with dispersion span 0.28 eV, or 13% of r²SCAN+rVV10's value.", "zero_point_term_to_add_eV": {"r²SCAN+rVV10": 0.03}}, {"quantity": "largest rise", "definition": "Each method's own largest rise from one state to a later one, between the reactants and the products, among the states that it calculated. In r²SCAN+rVV10 it's from the adsorbed complex to the saddle.", "eV": {"r²SCAN+rVV10": 1.39, "CCSD(T) on a cluster": 1.78, "HSE06-D3(BJ)": 1.61, "rev-vdW-DF2": 1.45, "RPBE": 1.6, "ωB97M-V": 1.74}, "agreement": "The slab's 4 methods with dispersion span 0.35 eV, or 25% of r²SCAN+rVV10's value.", "zero_point_term_to_add_eV": {"r²SCAN+rVV10": -0.14}}, {"quantity": "adsorption energy", "definition": "The energy of the adsorbed complex less that of the reactants apart. It's negative where the gas binds, before it reacts. Only places near the reacting sites were searched.", "eV": {"r²SCAN+rVV10": -0.69, "CCSD(T) on a cluster": -0.77, "HSE06-D3(BJ)": -0.92, "rev-vdW-DF2": -0.66, "RPBE": 0.57, "ωB97M-V": -0.78}, "agreement": "The slab's 4 methods with dispersion agree on the sign, and span 0.26 eV, or 38% of r²SCAN+rVV10's value. RPBE, without dispersion, has the opposite sign to r²SCAN+rVV10.", "zero_point_term_to_add_eV": {"r²SCAN+rVV10": 0.05}}, {"quantity": "reaction energy", "definition": "The energy of the products apart less that of the reactants apart. It's negative where the step releases energy. The surface after was relaxed from this path's end, and may not be in its lowest form.", "eV": {"r²SCAN+rVV10": -1.36, "CCSD(T) on a cluster": -1.4, "HSE06-D3(BJ)": -1.35, "rev-vdW-DF2": -1.29, "RPBE": -0.67, "ωB97M-V": -1.37}, "agreement": "The slab's 4 methods with dispersion agree on the sign, and span 0.08 eV, or 6% of r²SCAN+rVV10's value. RPBE, without dispersion, has the same sign as r²SCAN+rVV10.", "zero_point_term_to_add_eV": {"r²SCAN+rVV10": -0.17}}, {"quantity": "reaction energy to the lowest product found", "definition": "The same equation's energy, to the lowest product of a separate search over sites and conformers, which a learned potential proposed and DFT relaxed. No path to that product was calculated. This case's series take this value. Its route or site, before it relaxed: at an OH bonded to one Si, with that group's own hydrogen. In it O100 is bonded to Si79 and Si102; Si102 is bonded to H104, H105, O100 and N107. It's the lower of the two in r²SCAN+rVV10, but in RPBE the product of the plain reaction energy lies lower.", "eV": {"r²SCAN+rVV10": -1.56, "HSE06-D3(BJ)": -1.68, "rev-vdW-DF2": -1.51, "RPBE": -0.56, "ωB97M-V": -1.61}, "agreement": "The slab's 4 methods with dispersion agree on the sign, and span 0.17 eV, or 11% of r²SCAN+rVV10's value. RPBE, without dispersion, has the same sign as r²SCAN+rVV10."}, {"quantity": "reaction energy before anything leaves", "definition": "The energy of the path's end less that of the reactants apart.", "eV": {"r²SCAN+rVV10": -1.41, "CCSD(T) on a cluster": -1.46, "HSE06-D3(BJ)": -1.42, "rev-vdW-DF2": -1.35, "RPBE": -0.67, "ωB97M-V": -1.43}, "agreement": "The slab's 4 methods with dispersion agree on the sign, and span 0.08 eV, or 6% of r²SCAN+rVV10's value. RPBE, without dispersion, has the same sign as r²SCAN+rVV10.", "zero_point_term_to_add_eV": {"r²SCAN+rVV10": -0.12}}, {"quantity": "desorption energy of what leaves", "definition": "The energy of the products apart less that of the path's end. It includes the surface's relaxation afterwards, and no barrier to it was searched for.", "eV": {"r²SCAN+rVV10": 0.05, "CCSD(T) on a cluster": 0.06, "HSE06-D3(BJ)": 0.07, "rev-vdW-DF2": 0.06, "RPBE": -0.01, "ωB97M-V": 0.06}, "agreement": "The slab's 4 methods with dispersion agree on the sign, and span 0.02 eV.", "zero_point_term_to_add_eV": {"r²SCAN+rVV10": -0.05}}], "rate_constants": {"about": "log₁₀ of rates in s⁻¹ over one saddle at one site, by harmonic transition-state theory. Each takes its method's energies, and r²SCAN+rVV10's quantum vibrations of the atoms that the zero-point terms cover, with those under 50 cm⁻¹ raised to that. The spread is that of the methods with dispersion. It isn't the whole error, since tunnelling, other paths, anharmonic motion and the other atoms' entropy are left out. None is given where a barrier is too low for the theory, or from a molecule that the method binds by under 3kT. They haven't been checked against measurements, and aren't rates of growth or etching.", "tables": [{"of": "From the gas over the saddle. It's for a free site and an ideal gas at 1 Torr, and holds while adsorbed molecules mostly desorb again. None is given where they would mostly fill the site.", "rates": [{"celsius": 100, "log10_per_second": {"r²SCAN+rVV10": -9.0, "CCSD(T) on a cluster": -13.3, "HSE06-D3(BJ)": -9.0, "rev-vdW-DF2": -10.2, "RPBE": -21.3, "ωB97M-V": -12.5}, "spread_in_decades": 4.3}, {"celsius": 200, "log10_per_second": {"r²SCAN+rVV10": -7.3, "CCSD(T) on a cluster": -10.6, "HSE06-D3(BJ)": -7.2, "rev-vdW-DF2": -8.2, "RPBE": -16.9, "ωB97M-V": -10.1}, "spread_in_decades": 3.4}, {"celsius": 300, "log10_per_second": {"r²SCAN+rVV10": -6.2, "CCSD(T) on a cluster": -8.9, "HSE06-D3(BJ)": -6.1, "rev-vdW-DF2": -6.9, "RPBE": -14.1, "ωB97M-V": -8.4}, "spread_in_decades": 2.8}, {"celsius": 400, "log10_per_second": {"r²SCAN+rVV10": -5.3, "CCSD(T) on a cluster": -7.7, "HSE06-D3(BJ)": -5.3, "rev-vdW-DF2": -6.0, "RPBE": -12.1, "ωB97M-V": -7.3}, "spread_in_decades": 2.4}]}, {"of": "From the adsorbed complex over the saddle. The molecule can desorb instead, so this doesn't rank gases by how readily they react.", "rates": [{"celsius": 100, "log10_per_second": {"r²SCAN+rVV10": -5.1, "CCSD(T) on a cluster": -10.3, "HSE06-D3(BJ)": -8.1, "rev-vdW-DF2": -5.9, "RPBE": null, "ωB97M-V": -9.8}, "spread_in_decades": 5.2}, {"celsius": 200, "log10_per_second": {"r²SCAN+rVV10": -1.6, "CCSD(T) on a cluster": -5.7, "HSE06-D3(BJ)": -4.0, "rev-vdW-DF2": -2.2, "RPBE": null, "ωB97M-V": -5.3}, "spread_in_decades": 4.1}, {"celsius": 300, "log10_per_second": {"r²SCAN+rVV10": 0.6, "CCSD(T) on a cluster": -2.8, "HSE06-D3(BJ)": -1.3, "rev-vdW-DF2": 0.1, "RPBE": null, "ωB97M-V": -2.4}, "spread_in_decades": 3.4}, {"celsius": 400, "log10_per_second": {"r²SCAN+rVV10": 2.2, "CCSD(T) on a cluster": -0.7, "HSE06-D3(BJ)": 0.6, "rev-vdW-DF2": 1.8, "RPBE": null, "ωB97M-V": -0.4}, "spread_in_decades": 2.9}]}]}, "states": {"about": "All of these are r²SCAN+rVV10's, unless a key names another method. An atom's number is its place in the cell, and a bonded neighbour is any atom within about 1.3 times the sum of the covalent radii, which at a saddle can be a mere contact. Energies count from the surface before the step, with any arriving gas far away. An imaginary wavenumber is from DFT's curvature along a direction that the optimiser's model gave, so its size is a lower limit. Stiff vibrations are the harmonic ones above 1300 cm⁻¹, of the atoms around the reacting bonds alone. A slab's gap and edges are those of the whole thin slab at its k-points, surface states and underside included, so they aren't the material's own. Where a molecule has no bound empty level, its LUMO is a state of its box. The dipole is the whole cell's, and is positive where its positive end is on top.", "in_order": [{"state": "the surface before the step", "is": "a minimum", "lengths_Å": {"H99–O96": 1.69, "O96–H97": 0.97, "O98–H99": 0.98}, "stiff_vibrations_per_cm": [3475, 3637], "bonded_neighbours_Å": {"O96": "H97 0.97, Si72 1.63", "H97": "O96 0.97", "O98": "H99 0.98, Si74 1.59", "H99": "O98 0.98"}, "bader_charges_e": {"O96": -1.46, "H97": 0.64, "O98": -1.49, "H99": 0.66}, "gap_eV": {"r²SCAN+rVV10": 6.22, "HSE06-D3(BJ)": 7.34}, "band_edges_from_the_vacuum_eV": {"r²SCAN+rVV10": {"highest_filled": -8.15, "lowest_empty": -1.93}, "HSE06-D3(BJ)": {"highest_filled": -9.09, "lowest_empty": -1.75}}, "dipole_e_Å": -0.49}, {"state": "the arriving gas", "is": "a molecule of Si₃NH₉", "lengths_Å": {"Si102–H103": 1.48}, "bonded_neighbours_Å": {"Si102": "H105 1.48, H104 1.48, H103 1.48, N107 1.73", "H103": "Si102 1.48"}, "bader_charges_e": {"Si102": 2.91, "H103": -0.7}, "homo_lumo_gap_eV": {"r²SCAN+rVV10": 5.72, "HSE06-D3(BJ)": 6.39}}, {"state": "the adsorbed complex", "is": "a minimum off the path, the lowest that was found with the gas whole, which may lie at another site", "energy_eV": -0.69, "lengths_Å": {"Si102–H103": 1.48, "H105–H101": 1.68, "Si102–H101": 2.7}, "bonded_neighbours_Å": {"H101": "O100 0.97", "Si102": "H104 1.48, H103 1.48, H105 1.50, N107 1.72", "H103": "Si102 1.48", "H105": "Si102 1.50"}, "bader_charges_e": {"H101": 0.62, "Si102": 2.91, "H103": -0.7, "H105": -0.7, "sum over the atoms from the gas": 0.06}, "gap_eV": {"r²SCAN+rVV10": 4.89, "HSE06-D3(BJ)": 5.69}, "dipole_e_Å": -0.53}, {"state": "the path's start", "is": "a minimum", "energy_eV": -0.35, "lengths_Å": {"H97–H103": 2.13, "Si102–O98": 3.03, "H99–O96": 1.68, "O96–H97": 0.97, "Si102–H103": 1.48, "O98–H99": 0.98}}, {"state": "the saddle", "is": "a saddle", "energy_eV": 0.7, "lengths_Å": {"H97–H103": 1.21, "Si102–O98": 1.8, "H99–O96": 1.12, "O96–H97": 1.07, "Si102–H103": 1.69, "O98–H99": 1.27}, "angles_deg": {"O96–H97–H103": 151, "Si102–H103–H97": 124, "H103–Si102–O98": 83, "H99–O98–Si102": 113, "H97–O96–H99": 90, "O98–H99–O96": 155}, "imaginary_wavenumber_per_cm": 806, "bonded_neighbours_Å": {"O96": "H97 1.07, H99 1.12, Si72 1.65", "H97": "O96 1.07", "O98": "Si74 1.63, Si102 1.80", "H99": "O96 1.12", "Si102": "H104 1.48, H105 1.52, H103 1.69, N107 1.78, O98 1.80", "H103": "Si102 1.69"}, "bader_charges_e": {"O96": -1.43, "H97": 0.57, "O98": -1.61, "H99": 0.67, "Si102": 3.0, "H103": -0.64}, "gap_eV": {"r²SCAN+rVV10": 4.76, "HSE06-D3(BJ)": 5.5}, "dipole_e_Å": -0.62}, {"state": "the path's end", "is": "a minimum", "energy_eV": -1.41, "lengths_Å": {"H97–H103": 0.74, "Si102–O98": 1.66, "H99–O96": 0.97, "O96–H97": 3.37, "Si102–H103": 5.66, "O98–H99": 1.76}, "bonded_neighbours_Å": {"O96": "H99 0.97, Si72 1.62", "H97": "H103 0.74", "O98": "Si74 1.62, Si102 1.66", "H99": "O96 0.97", "Si102": "H104 1.47, H105 1.48, O98 1.66, N107 1.72", "H103": "H97 0.74"}, "bader_charges_e": {"O96": -1.49, "H97": 0.01, "O98": -1.68, "H99": 0.65, "Si102": 3.06, "H103": -0.01}, "gap_eV": {"r²SCAN+rVV10": 5.56, "HSE06-D3(BJ)": 6.39}, "dipole_e_Å": -0.3}, {"state": "the surface after the step", "is": "a minimum", "lengths_Å": {"Si102–O98": 1.66, "H99–O96": 0.97, "O98–H99": 1.76}, "bonded_neighbours_Å": {"O96": "H99 0.97, Si72 1.62", "O98": "Si74 1.62, Si102 1.66", "H99": "O96 0.97", "Si102": "H104 1.47, H105 1.48, O98 1.66, N107 1.72"}, "bader_charges_e": {"O96": -1.49, "O98": -1.68, "H99": 0.65, "Si102": 3.05}, "gap_eV": {"r²SCAN+rVV10": 5.56, "HSE06-D3(BJ)": 6.4}, "band_edges_from_the_vacuum_eV": {"r²SCAN+rVV10": {"highest_filled": -7.22, "lowest_empty": -1.65}, "HSE06-D3(BJ)": {"highest_filled": -7.83, "lowest_empty": -1.43}}, "dipole_e_Å": -0.29}, {"state": "the leaving gas", "is": "a molecule of H₂", "lengths_Å": {"H97–H103": 0.74}, "stiff_vibrations_per_cm": [4427], "bonded_neighbours_Å": {"H97": "H103 0.74", "H103": "H97 0.74"}, "bader_charges_e": {"H97": 0.0, "H103": 0.0}, "homo_lumo_gap_eV": {"r²SCAN+rVV10": 10.91, "HSE06-D3(BJ)": 11.49}}]}, "structures": {"about": "Positions in Å of the reacting groups and the atoms that hold them, with the vacuum along +z. The slab is periodic in its plane, so two bonded atoms may be printed a cell apart. The minima and saddles are r²SCAN+rVV10's.", "the path's start": "Si72 8.23 6.47 14.72; Si74 7.40 1.86 14.88; O96 8.33 5.12 15.63; H97 9.23 4.93 15.92; O98 7.26 2.79 16.18; H99 7.48 3.73 16.03; Si102 9.64 2.43 18.01; H103 9.84 3.03 16.67; H104 9.01 3.43 18.90; H105 8.86 1.17 17.96; Si106 11.49 0.48 19.38; N107 11.26 1.99 18.53; Si108 12.50 3.19 18.39; H109 10.94 -0.63 18.57; H110 12.94 0.29 19.61; H111 10.78 0.50 20.69; H112 13.72 2.76 19.10; H113 12.83 3.40 16.95; H114 12.03 4.50 18.91", "the saddle": "Si72 8.22 6.51 14.74; Si74 7.40 1.84 14.79; O96 8.12 5.14 15.66; H97 8.66 4.87 16.54; O98 7.49 2.92 16.01; H99 7.66 4.11 15.62; Si102 8.11 2.63 17.67; H103 8.95 4.07 17.40; H104 7.27 3.33 18.68; H105 7.43 1.27 17.63; Si106 9.57 0.26 18.68; N107 9.67 1.95 18.19; Si108 10.81 3.04 18.92; H109 9.13 -0.58 17.54; H110 10.93 -0.16 19.09; H111 8.63 0.07 19.82; H112 11.71 2.27 19.80; H113 11.65 3.72 17.90; H114 10.13 4.10 19.72", "the path's end": "Si72 8.26 6.40 14.71; Si74 7.41 1.81 14.83; O96 8.51 5.05 15.56; H97 8.97 7.62 17.70; O98 7.29 2.75 16.15; H99 7.83 4.37 15.70; Si102 7.29 2.46 17.78; H103 9.66 7.60 17.96; H104 6.95 3.75 18.40; H105 6.31 1.39 18.06; Si106 9.10 0.20 18.58; N107 8.83 1.91 18.32; Si108 10.14 3.01 18.59; H109 8.57 -0.58 17.44; H110 10.56 0.00 18.72; H111 8.42 -0.25 19.82; H112 10.75 2.79 19.92; H113 11.22 2.83 17.58; H114 9.62 4.39 18.46"}, "run_times": ["search for the step's paths with the learned potential PET-MAD and D3(BJ) (114 atoms): 2,682 s on 16 vCPUs (Intel Xeon).", "first guesses at the step's saddles with the learned potential PET-MAD and D3(BJ) (114 atoms): 499 s on 16 vCPUs (AMD EPYC).", "searches for saddles and their ends with a learned potential, and not DFT, 3 runs (114 atoms): 55 to 62 s each on one shared H100.", "turning groups about their bonds, with no energies: 2 s on 4 vCPUs (AMD EPYC).", "relaxations with a learned potential, and not DFT, 2 runs (112 to 114 atoms): 39 to 59 s each on one shared H100.", "checks of the proposed structures with the learned potential PET-MAD and D3(BJ), 2 runs (114 atoms): 36 to 288 s each on 8 vCPUs (AMD EPYC).", "r²SCAN+rVV10 relaxation in our DFT code, with the learned potential PET-MAD choosing the steps, 10 runs (101 to 114 atoms): 30 to 135 s each on 16 vCPUs (AMD EPYC, AMD EPYC 9755, Intel Xeon, Intel Xeon 6975P-C).", "r²SCAN+rVV10 single point in our DFT code, with a search for lower electronic states, 13 runs (101 to 114 atoms): 40 to 163 s each on 16 vCPUs (AMD EPYC, Intel Xeon).", "r²SCAN+rVV10 relaxation of a molecule in our DFT code, with the learned potential PET-MAD choosing the steps, 2 runs (2 to 13 atoms): 17 to 25 s each on 8 vCPUs (AMD EPYC, Intel Xeon).", "r²SCAN+rVV10 single point of a molecule in our DFT code, with a search for lower electronic states, 2 runs (2 to 13 atoms): 23 to 26 s each on 8 vCPUs (AMD EPYC, Intel Xeon).", "r²SCAN+rVV10 search for saddles and their ends in our DFT code, with the learned potential PET-MAD choosing the steps (114 atoms): 3,243 s on 16 vCPUs (AMD EPYC 9755).", "search for the lowest product with the learned potential PET-MAD and D3(BJ) (114 atoms): 566 s on 16 vCPUs (AMD EPYC).", "rev-vdW-DF2 single point in our DFT code, with a search for lower electronic states, 2 runs (101 to 112 atoms): 30 to 66 s each on 16 vCPUs (AMD EPYC, Intel Xeon).", "RPBE single point in our DFT code, with a search for lower electronic states, 2 runs (101 to 112 atoms): 18 to 64 s each on 16 vCPUs (AMD EPYC, Intel Xeon).", "HSE06-D3(BJ) single point in our DFT code, with a search for lower electronic states (112 atoms): 148 s on 16 vCPUs (AMD EPYC).", "ωB97M-V single point in our DFT code, with a search for lower electronic states (112 atoms): 390 s on 16 vCPUs (AMD EPYC).", "rev-vdW-DF2 single point of a molecule in our DFT code, with a search for lower electronic states, 2 runs (2 to 13 atoms): 9 to 24 s each on 8 vCPUs (AMD EPYC).", "RPBE single point of a molecule in our DFT code, with a search for lower electronic states, 2 runs (2 to 13 atoms): 13 to 15 s each on 8 vCPUs (AMD EPYC, Intel Xeon).", "HSE06-D3(BJ) single point of a molecule in our DFT code, with a search for lower electronic states, 2 runs (2 to 13 atoms): 14 to 32 s each on 8 vCPUs (AMD EPYC, Intel Xeon).", "ωB97M-V single point of a molecule in our DFT code, with a search for lower electronic states, 2 runs (2 to 13 atoms): 29 to 98 s each on 8 vCPUs (AMD EPYC).", "HSE06-D3(BJ) single point in our DFT code, with a search for lower electronic states (101 atoms): 15 s on one H200.", "ωB97M-V single point in our DFT code, with a search for lower electronic states (101 atoms): 30 s on one H200.", "rev-vdW-DF2 single points on 4 structures in our DFT code, with a search for lower electronic states (114 atoms): 136 s on 16 vCPUs (AMD EPYC).", "RPBE single points on 4 structures in our DFT code, with a search for lower electronic states (114 atoms): 258 s on 16 vCPUs (Intel Xeon).", "HSE06-D3(BJ) single points on 4 structures in our DFT code, with a search for lower electronic states (114 atoms): 1,465 s on 16 vCPUs (Intel Xeon).", "ωB97M-V single points on 4 structures in our DFT code, with a search for lower electronic states (114 atoms): 1,555 s on 16 vCPUs (AMD EPYC).", "r²SCAN+rVV10 force constants by finite differences in our DFT code, 5 runs (101 to 114 atoms): 220 to 2,022 s each on 16 vCPUs (AMD EPYC, Intel Xeon).", "r²SCAN+rVV10 force constants by finite differences in our DFT code, 2 runs (2 to 13 atoms): 35 to 493 s each on 8 vCPUs (AMD EPYC, Intel Xeon).", "single points of a molecule or a capped cluster in HSE06-D3(BJ), ωB97M-V, r²SCAN+rVV10, in a triple-zeta basis, in our DFT code, 7 runs (2 to 25 atoms): 3 to 16 s each on 8 vCPUs (AMD EPYC).", "CCSD(T) of a molecule or a capped cluster in a triple-zeta basis, with MP2 in a quadruple-zeta one, in our DFT code, 3 runs (2 to 13 atoms): 3 to 38 s each on 8 vCPUs (AMD EPYC).", "CCSD(T) of a molecule or a capped cluster in a triple-zeta basis, with MP2 in a quadruple-zeta one, in our DFT code, 4 runs (23 to 25 atoms): 165 to 313 s each on 16 vCPUs (AMD EPYC, Intel Xeon)."]}